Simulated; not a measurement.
{"formula": "LaPdAuGa2", "space_group": "P4/nmm", "property": "orbital make-up of the electronic states", "method": {"name": "r²SCAN, with Löwdin's projections of the states", "program": "our DFT code", "known_error": "In our tests on 61 crystals, our DFT code and VASP agreed within 0.05 eV on a centre and 1 point on a share nine times in ten, but another choice of orbitals often changes a share by 10 to 60% of itself, and typically moves a centre by 0.1 eV, or by 0.3 for an early metal's d and 0.7 for a metal's p."}, "notes": ["Our DFT code projects the states on free atoms' orbitals, made orthogonal by Löwdin's method, and our own script averages over energy, so counts and shares are approximate.", "A shell's centre is the mean energy of the middle 80% of its filled states, over all its element's atoms, and its marks are the means around their 10% and 90% points. Its count includes its share of the bonds, so a formally empty shell has one too.", "Energies are from the Fermi level, and states are counted down to −12 eV, or −17 for La 5d, Ga 4s and Ga 4p. A shell may have gaps between its marks, so its centre is a mean and needn't be a level. Weight in a distant band can pull a mark far out, and the centre too.", "Densities of states are of both spins, and are converged to about 5%, except beside narrow peaks and in dips. Those at the Fermi level are averaged over about 0.1 eV, so beside a steep edge they take in its tail.", "The rest of the states lies in shells that aren't named, such as most elements' outer s, or in no orbital, as between the atoms. Most metals' empty p shells aren't projected on, so their neighbours' counts and shares take in part of that weight.", "The d shell of La is wide enough to take in part of the neighbours' states, so its weight in the filled states and at the Fermi level can be too high.", "The f shell of La is empty in the free atom, so its count is mixed in from other states, and its weight in the filled states and at the Fermi level depends much on the projection.", "These states are calculated without spin–orbit coupling, which would split Au 5d."], "values": {"filled_shells": {"La 5d": {"electrons_per_atom": 2.0, "centre_eV": -2.54, "lower_mark_eV": -7.0, "upper_mark_eV": -0.2}, "La 4f": {"electrons_per_atom": 0.2, "centre_eV": -1.9, "lower_mark_eV": -5.4, "upper_mark_eV": -0.2}, "Pd 4d": {"electrons_per_atom": 9.2, "centre_eV": -3.34, "lower_mark_eV": -4.7, "upper_mark_eV": -2.1}, "Au 5d": {"electrons_per_atom": 9.5, "centre_eV": -5.35, "lower_mark_eV": -6.4, "upper_mark_eV": -4.2}, "Ga 4s": {"electrons_per_atom": 1.2, "centre_eV": -6.55, "lower_mark_eV": -8.8, "upper_mark_eV": -1.9}, "Ga 4p": {"electrons_per_atom": 2.2, "centre_eV": -2.9, "lower_mark_eV": -6.5, "upper_mark_eV": -0.4}}, "states_at_the_fermi_level_per_eV_per_atom": 0.52, "mean_states_per_eV_per_atom_in_ranges_from_the_fermi_level": {"−1.5 to 0 eV": 0.5, "−0.3 to 0 eV": 0.57, "0 to 0.3 eV": 0.51, "0 to 1.5 eV": 0.47}, "shares_at_the_fermi_level_percent": {"Ga 4p": 39, "La 5d": 33, "Pd 4d": 11, "Ga 4s": 4, "Au 5d": 4, "La 4f": 3, "the rest": 8}, "states_at_the_fermi_level_per_eV_per_atom_of_its_element": {"La 5d": 0.84, "La 4f": 0.079, "Pd 4d": 0.28, "Au 5d": 0.091, "Ga 4s": 0.048, "Ga 4p": 0.5}}, "structure": {"origin_choice": 2, "cell": {"a": 4.436, "c": 10.279}, "sites": [["La", "2c", 0.25, 0.25, 0.2498], ["Pd", "2a", 0.75, 0.25, 0], ["Au", "2c", 0.25, 0.25, 0.6356], ["Ga", "2b", 0.75, 0.25, 0.5], ["Ga", "2c", 0.25, 0.25, 0.884]], "relaxed_in": "r²SCAN", "starting_structure": "a calculated one from the Open Quantum Materials Database"}, "ground_state": {"method": "r²SCAN", "program": "our DFT code", "energy_above_hull_meV_per_atom": 0, "magnetic_order": "none"}, "notes_on_the_results": {"notes": ["Within 1.5 eV of the Fermi level the density of states, per eV and atom and averaged over about 0.1 eV, is highest (0.61) at −0.50 eV. Within 1.5 eV of the Fermi level it is lowest (0.39) at +0.95 eV."]}, "run_times": {"this_property": ["Our DFT code, r²SCAN single point with density of states (10 atoms, 256 k-points, 1,575-point k-mesh for the density of states): 20 s on 16 vCPUs (AMD EPYC)."]}}